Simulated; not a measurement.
{"formula": "Ba4Bi3InO12", "space_group": "Im-3m", "property": "phonon spectrum", "method": {"name": "harmonic phonons by finite displacements in r²SCAN", "program": "Our DFT code for the forces and phonopy 4.13 for the interpolation, with our own scripts for the force constants and sums", "known_error": "In our tests of r²SCAN, 11 of 136 crystals with a measured structure had an imaginary mode, and in 7 crystals whose lowest mode was at 20i to 73i cm⁻¹, VASP's lay within 9 cm⁻¹ of it."}, "notes": ["The force constants are from frozen waves at 3 distinct wavevectors, on a superlattice that is at least 14 Å across.", "The electrons are smeared by 0.15 eV, which weakens any anomaly that comes from the Fermi surface.", "The zone's boundary is listed only where a wave doubles the cell.", "In a metal an imaginary mode can depend on the functional: in our test on a compound without moments, one of about 70i cm⁻¹ in r²SCAN was a real 75 in PBEsol.", "The k-points can move a metal's low modes far: in our tests a denser mesh raised one by half in one metal, and made a large imaginary one real in another.", "The dispersion's lines are in the reciprocal axes of the conventional cell, and run from Γ up to the wave that doubles the primitive cell. A point with * is interpolated, which is least sure for the lowest branches, and can make a real mode imaginary.", "A negative frequency is an imaginary one.", "The vibrations are calculated without spin–orbit coupling, which can shift them with such heavy atoms."], "caution": "Some of these results are doubtful; see the notes after them.", "values": {"has_imaginary_modes": true, "most_imaginary_frequency_cm-1": -99, "most_imaginary_at": "H", "highest_frequency_cm-1": 640, "optical_frequencies_at_gamma_cm-1": [-62, -62, -62, 34, 34, 52, 56, 56, 56, 72, 72, 75, 75, 75, 86, 86, 86, 110, 110, 110, 151, 151, 151, 165, 165, 165, 173, 173, 173, 198, 198, 198, 202, 202, 202, 224, 224, 224, 260, 260, 260, 260, 260, 260, 331, 331, 331, 504, 504, 504, 510, 510, 520, 520, 520, 551, 640], "frequencies_at_zone_boundary_cm-1": {"H": [-99, -99, -99, 54, 54, 54, 73, 73, 73, 81, 81, 81, 83, 83, 83, 87, 87, 87, 103, 121, 121, 162, 162, 162, 186, 186, 186, 193, 193, 193, 200, 200, 200, 207, 207, 207, 208, 208, 208, 209, 209, 209, 287, 287, 287, 302, 344, 344, 344, 393, 393, 505, 505, 505, 521, 521, 521, 533, 533, 636], "N": [53, 53, 56, 62, 65, 68, 70, 72, 72, 74, 79, 85, 88, 90, 91, 94, 97, 99, 103, 104, 105, 106, 125, 132, 139, 152, 156, 175, 183, 186, 187, 196, 198, 206, 208, 218, 220, 220, 225, 232, 257, 263, 264, 275, 301, 313, 321, 326, 399, 418, 453, 470, 496, 500, 505, 515, 520, 526, 545, 626]}, "dispersion_cm-1": {"(ζ, 0, 0)": {"ζ = 0": [-62, -62, -62, 0, 0, 0, 34, 34, 52, 56, 56, 56, 72, 72, 75, 75, 75, 86, 86, 86, 110, 110, 110, 151, 151, 151, 165, 165, 165, 173, 173, 173, 198, 198, 198, 202, 202, 202, 224, 224, 224, 260, 260, 260, 260, 260, 260, 331, 331, 331, 504, 504, 504, 510, 510, 520, 520, 520, 551, 640], "ζ = 1/2*": [-80, 46, 46, 52, 60, 60, 71, 71, 72, 78, 78, 80, 80, 88, 88, 88, 91, 95, 95, 101, 101, 124, 126, 130, 165, 165, 168, 183, 183, 187, 194, 197, 197, 205, 205, 213, 213, 216, 228, 234, 249, 249, 275, 277, 277, 309, 325, 336, 340, 340, 449, 492, 505, 505, 507, 521, 521, 536, 537, 635], "ζ = 1": [-99, -99, -99, 54, 54, 54, 73, 73, 73, 81, 81, 81, 83, 83, 83, 87, 87, 87, 103, 121, 121, 162, 162, 162, 186, 186, 186, 193, 193, 193, 200, 200, 200, 207, 207, 207, 208, 208, 208, 209, 209, 209, 287, 287, 287, 302, 344, 344, 344, 393, 393, 505, 505, 505, 521, 521, 521, 533, 533, 636]}, "(ζ, ζ, 0)": {"ζ = 0": [-62, -62, -62, 0, 0, 0, 34, 34, 52, 56, 56, 56, 72, 72, 75, 75, 75, 86, 86, 86, 110, 110, 110, 151, 151, 151, 165, 165, 165, 173, 173, 173, 198, 198, 198, 202, 202, 202, 224, 224, 224, 260, 260, 260, 260, 260, 260, 331, 331, 331, 504, 504, 504, 510, 510, 520, 520, 520, 551, 640], "ζ = 1/4*": [-37, -33, 36, 40, 43, 52, 59, 62, 64, 70, 73, 74, 77, 77, 81, 88, 94, 100, 105, 115, 125, 135, 137, 138, 142, 146, 154, 166, 175, 188, 197, 201, 201, 204, 206, 212, 216, 220, 234, 249, 251, 257, 261, 262, 266, 275, 278, 328, 328, 337, 478, 491, 501, 504, 506, 520, 527, 537, 543, 634], "ζ = 1/2": [53, 53, 56, 62, 65, 68, 70, 72, 72, 74, 79, 85, 88, 90, 91, 94, 97, 99, 103, 104, 105, 106, 125, 132, 139, 152, 156, 175, 183, 186, 187, 196, 198, 206, 208, 218, 220, 220, 225, 232, 257, 263, 264, 275, 301, 313, 321, 326, 399, 418, 453, 470, 496, 500, 505, 515, 520, 526, 545, 626]}, "(ζ, ζ, ζ)": {"ζ = 0": [-62, -62, -62, 0, 0, 0, 34, 34, 52, 56, 56, 56, 72, 72, 75, 75, 75, 86, 86, 86, 110, 110, 110, 151, 151, 151, 165, 165, 165, 173, 173, 173, 198, 198, 198, 202, 202, 202, 224, 224, 224, 260, 260, 260, 260, 260, 260, 331, 331, 331, 504, 504, 504, 510, 510, 520, 520, 520, 551, 640], "ζ = 1/2*": [58, 58, 58, 67, 70, 70, 73, 73, 73, 83, 83, 83, 98, 98, 98, 102, 102, 102, 105, 105, 109, 109, 109, 124, 144, 156, 156, 156, 185, 185, 185, 194, 194, 194, 194, 194, 240, 240, 240, 259, 259, 259, 260, 260, 311, 311, 311, 329, 453, 453, 479, 479, 479, 501, 501, 501, 530, 530, 530, 613], "ζ = 1": [-99, -99, -99, 54, 54, 54, 73, 73, 73, 81, 81, 81, 83, 83, 83, 87, 87, 87, 103, 121, 121, 162, 162, 162, 186, 186, 186, 193, 193, 193, 200, 200, 200, 207, 207, 207, 208, 208, 208, 209, 209, 209, 287, 287, 287, 302, 344, 344, 344, 393, 393, 505, 505, 505, 521, 521, 521, 533, 533, 636]}}, "density_of_states": {"bin_width_cm-1": 40, "percent_of_modes": [1, 17, 16, 9, 11, 11, 8, 4, 4, 1, 1, 2, 8, 5, 0, 2], "percent_imaginary": 1.9}, "mean_frequency_cm-1": null, "zero_point_energy_meV_per_atom": null, "vibrational_entropy_J_per_K_mol_atoms": null, "isochoric_heat_capacity_J_per_K_mol_atoms": null}, "structure": {"cell": {"a": 8.604}, "sites": [["Ba", "8c", 0.25, 0.25, 0.25], ["Bi", "6b", 0, 0.5, 0.5], ["In", "2a", 0, 0, 0], ["O", "12d", 0.25, 0, 0.5], ["O", "12e", 0.2508, 0, 0]], "relaxed_in": "r²SCAN", "starting_structure": "a calculated one from the Alexandria database"}, "ground_state": {"method": "r²SCAN", "program": "our DFT code", "energy_above_hull_meV_per_atom": 13, "magnetic_order": "none"}, "notes_on_the_results": {"notes": ["The imaginary modes weren't calculated again with more k-points, although too few can make one where the bands are steep.", "There are imaginary modes at 2 of the 3 wavevectors that were calculated. The lowest calculated mode is 99i cm⁻¹ at H. It has 100% of its kinetic energy on O. O moves furthest. So the crystal, as calculated, would distort at 0 K, unless zero-point motion prevents it. Heat can make such a structure stable, which harmonic phonons can't show.", "The sums over the modes don't count as values, since they need every mode to be real. With every imaginary mode, which is 1.9% of all, taken as a real one of the same size, the sums over the zone give a mean frequency of 223 cm⁻¹, a zero-point energy of 41.4 meV per atom, and at 298 K an entropy of 31.3 and a heat capacity of 22.0 J/(K·mol of atoms). The lowest gap in the spectrum runs from 551 to 613 cm⁻¹.", "It's calculated as a metal, without LO–TO splitting, so if the real crystal has a gap, the top of each band of modes may be too low.", "The remaining notes are on the crystal's structure and ground state.", "By the formula's charges, its Bi has a partly filled s shell, so in the real crystal those ions may split into two valences and open a gap. In our tests BaBiO₃, SrBiO₃ and BiO₂ were metals with one Bi site, but had gaps in lower forms with two."]}, "run_times": {"this_property": ["Our DFT code, r²SCAN single point (20 atoms, 6×6×6 k-mesh): 17 s on 4 vCPUs (AMD EPYC).", "Our DFT code, r²SCAN single point, 19 runs: from 28 s (20 atoms, 6×6×6 k-mesh) to 1.8 min (40 atoms, 108 k-points) on 16 vCPUs (AMD EPYC), summing to 22 min.", "phonopy, phonon spectrum and thermal properties from given force constants (20 atoms): 2 s on 4 vCPUs (AMD EPYC).", "phonopy, phonon density of states from given force constants (20 atoms): 2 s on 4 vCPUs (AMD EPYC).", "phonopy, phonon dispersion from given force constants (20 atoms): 1 s on 4 vCPUs (AMD EPYC).", "Together these used 5.9 vCPU-hours."]}}